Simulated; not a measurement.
{"formula": "Ba2Sr2Y2Cu6O13", "space_group": "Fmm2", "property": "lattice thermal conductivity", "of": {"temperature_K": 300}, "method": {"name": "the phonons' Boltzmann equation with three-phonon, four-phonon and isotope scattering but none by spins, and wave-like tunnelling between branches, on forces from r²SCAN", "program": "The DFT code, phono3py 4.13 and FourPhonon 1.3, with our own scripts for the force constants", "known_error": "In our test of r²SCAN near 300 K on 7 crystals with such strongly damped phonons, it was typically a factor of 1.4 from the measured value, and mostly too low. None of those was a metal or a magnet, or held hydrogen."}, "notes": ["Ba and Sr are ordered here on sites with like surroundings, over which a real sample may mix them at random. The conductivity is the ordered model's. Scattering by disorder is left out, so the disordered alloy's may be several times lower, above all where it mixes unlike masses.", "The conductivity is a mean over directions, for the perfect lattice as it is at 0 K, whether or not that survives to this temperature.", "The force constants were fitted to the forces in 70 randomly displaced supercells, with Born charges found by perturbation theory with PBEsol+U, on the crystal as relaxed in that, with a U of 7 eV on Cu.", "The forces are those of the antiferromagnetic state that was calculated, at 0 K. Heat that the spins carry is left out, and so is their scattering of phonons. That scattering would lower the lattice's part, above all where the spins are disordered. In our test at 300 K, MnF₂, MnO and MnTe, and NiO and Fe₂O₃ with a U, came out at 0.7 to 1.4 times their measured conductivities, but Cr₂O₃ at 3.4 times.", "The strongest bonds set the cubic forces' share, which says little of a loosely held atom.", "The carriers' medians are weighted by the heat that each mode carries, and that of the free path needn't be the product of the other two. These medians follow whichever modes still carry the heat, so more scattering can raise them.", "The carriers' speed along a direction is only its part that way, and the figures that name no direction are of the mean.", "Branches are counted from the lowest at each wavevector.", "The phonons' mesh has 300 wavevectors, and a listed mode's share of the heat is that of all its equivalent wavevectors together. The modes nearest Γ also stand for the longer waves that the mesh misses, so their shares, and those of the lowest frequencies, depend on the mesh.", "Tunnelling between branches is in the conductivity, and is left out of the shares of the heat and of the medians.", "An element's sites are numbered in the order in which the structure lists them.", "The heat capacity and the diffusivity too are the vibrations' alone.", "Wavevectors q are in the reciprocal axes of the conventional cell.", "The remaining notes are on the crystal's structure and ground state.", "r²SCAN binds monovalent Cu in oxides too weakly against divalent Cu and the metal, by about 0.1 eV for each Cu atom in our test against measurement. So it makes Cu₂O unstable against CuO and Cu, though the real one is stable.", "r²SCAN can choose the wrong magnetic order, or give one to a crystal that really has none."], "caution": "Some of these results are doubtful; see the notes after them.", "structure": {"cell": {"a": 7.591, "b": 7.736, "c": 23.2}, "sites": [["Ba", "8d", 0.2429, 0, 0], ["Sr", "8d", 0.2438, 0, 0.193], ["Y", "8d", 0.2498, 0, 0.8425], ["Cu", "8c", 0, 0.2418, 0.0984], ["Cu", "8c", 0, 0.2483, 0.7717], ["Cu", "8c", 0, 0.249, 0.4116], ["O", "4a", 0, 0, 0.1063], ["O", "4a", 0, 0, 0.2771], ["O", "4a", 0, 0, 0.4032], ["O", "4a", 0, 0, 0.7827], ["O", "4a", 0, 0, 0.9062], ["O", "8b", 0.25, 0.25, 0.2803], ["O", "8b", 0.25, 0.25, 0.404], ["O", "8c", 0, 0.2181, 0.6747], ["O", "8c", 0, 0.2326, 0.5209]], "relaxed_in": "r²SCAN", "starting_structure": "a calculated one from the Materials Project"}, "values": {"conductivity_W_per_m_K": 2.1, "conductivity_by_axis_W_per_m_K": {"a": 2.6, "b": 2.6, "c": 1.1}, "isotopically_pure_conductivity_W_per_m_K": 2.1, "conductivity_in_100_nm_grains_W_per_m_K": 1.9, "conductivity_by_axis_within_one_100_nm_grain_W_per_m_K": {"a": 2.4, "b": 2.3, "c": 0.9}, "frequency_below_which_heat_is_carried_in_100_nm_grains_cm-1": {"50%": 80, "90%": 397}, "percent_of_heat_by_the_lowest_three_branches_in_100_nm_grains": 43, "lattice_thermal_diffusivity_mm2_per_s": 0.82, "isochoric_heat_capacity_MJ_per_m3_K": 2.57, "heat_carriers": {"median_free_path_nm": 5.3, "median_speed_km_per_s": 2.4, "median_lifetime_ps": 3.0, "percent_of_heat_capacity_that_carries_half_the_heat": 1.4}, "heat_carriers_along_the_best_direction": {"median_speed_km_per_s": 2.0, "median_lifetime_ps": 2.2, "percent_of_heat_capacity_that_carries_half_the_heat": 1.4}, "heat_carriers_along_the_worst_direction": {"median_speed_km_per_s": 2.1, "median_lifetime_ps": 11, "percent_of_heat_capacity_that_carries_half_the_heat": 0.08}, "frequency_below_which_heat_is_carried_cm-1": {"50%": 62, "90%": 344}, "percent_of_heat_by_frequency_cm-1": {"0 to 100": 62, "100 to 200": 12, "200 to 300": 13, "300 to 400": 5, "400 to 500": 3, "500 to 600": 4, "over 600": 1}, "percent_of_heat_by_branch": {"1": 15, "2": 21, "3": 14, "4": 4, "5": 3, "6": 1, "7 to 75": 42}, "modes_that_carry_the_most_heat": [{"branch": 3, "at": "q = (0, 1/5, 1/3)", "equivalent_wavevectors": 4, "frequency_cm-1": 54, "speed_km_per_s": 4.9, "lifetime_ps": 6.6, "percent_of_heat": 2.9}, {"branch": 3, "at": "q = (0, 0, 1/3)", "equivalent_wavevectors": 2, "frequency_cm-1": 24, "speed_km_per_s": 4.9, "lifetime_ps": 23, "percent_of_heat": 2.7}, {"branch": 2, "at": "q = (1/5, 1/5, 1/3)", "equivalent_wavevectors": 8, "frequency_cm-1": 41, "speed_km_per_s": 3.0, "lifetime_ps": 8.6, "percent_of_heat": 2.5}, {"branch": 2, "at": "q = (0, 0, 1/3)", "equivalent_wavevectors": 2, "frequency_cm-1": 12, "speed_km_per_s": 2.4, "lifetime_ps": 80, "percent_of_heat": 2.4}, {"branch": 2, "at": "q = (1/5, 0, 1/3)", "equivalent_wavevectors": 4, "frequency_cm-1": 33, "speed_km_per_s": 3.0, "lifetime_ps": 13, "percent_of_heat": 2.3}, {"branch": 3, "at": "q = (0, 1/5, 0)", "equivalent_wavevectors": 2, "frequency_cm-1": 51, "speed_km_per_s": 5.1, "lifetime_ps": 7.0, "percent_of_heat": 2.1}, {"branch": 2, "at": "q = (0, 1/5, 1/3)", "equivalent_wavevectors": 4, "frequency_cm-1": 32, "speed_km_per_s": 3.0, "lifetime_ps": 12, "percent_of_heat": 2.0}, {"branch": 3, "at": "q = (1/5, 0, 1/3)", "equivalent_wavevectors": 4, "frequency_cm-1": 55, "speed_km_per_s": 4.5, "lifetime_ps": 4.9, "percent_of_heat": 1.9}], "heat_capacity_weighted_anharmonic_linewidth_percent_of_frequency": 4.5, "cubic_forces_at_classical_thermal_displacements_percent_of_harmonic": 20, "four_phonon_percent_of_heat_carrying_phonons_scattering": 12, "tunnelling_percent_of_conductivity": 28}, "ground_state": {"method": "r²SCAN", "program": "dft", "energy_above_hull_meV_per_atom": 27, "magnetic_order": "antiferromagnetic"}, "notes_on_the_results": {"notes": ["The conductivity would be 12% higher without four-phonon scattering, and unchanged in the relaxation-time approximation.", "Our own correction for the longest sound waves, which phono3py's mesh samples poorly, gives 8% of the conductivity.", "The grains' walls are taken to scatter every phonon. The conductivity in grains includes 0.58 W/(m K) of tunnelling, which was calculated again with the walls' scattering added to the modes' widths. The values by axis within one grain include tunnelling.", "Tunnelling isn't calculated again for the mean values without four-phonon scattering and with one isotope of each element, but is held at 0.58 W/(m K).", "By the fitted force constants, the lowest optical mode at Γ is 55 cm⁻¹, moving the atoms mostly along a, with 42% of its kinetic energy on Ba, 32% on Sr and 17% on O; and the lowest mode of the waves that double the cell, at the zone-boundary point q = (0, 0, 1), is 24 cm⁻¹, moving the atoms mostly along a, with 26% of its kinetic energy on Cu (14% on Cu3 and 12% on Cu2), 24% on Ba, 21% on Y, 19% on O and 11% on Sr. Under 40 cm⁻¹ the fit can be off by tens of cm⁻¹, and can hide a weak instability. A mode can be low because its atoms are heavy, so these shares needn't show which atom is held most loosely.", "At 300 K its phonons are strongly damped. Heat then also shifts their frequencies, which is left out, and can change the value by a third or more.", "A separate calculation of its harmonic spectrum, by frozen waves, found no imaginary mode at its own wavevectors.", "The remaining notes are on the crystal's structure and ground state.", "Without a U, the gap in r²SCAN of a compound with moments on an open d shell can be several times too narrow."]}, "run_times": {"this_property": ["Drawing of randomly displaced supercells: 2 s on 4 vCPUs (AMD EPYC).", "r²SCAN single point, 74 runs (spin-polarised): from 78 s (125 atoms, 2×2×2 k-mesh) to 15 min (125 atoms, 3×3×3 k-mesh) on 16 vCPUs, summing to 6.7 h.", "PBEsol+U single point, 2 runs (25 atoms, 25 k-points, spin-polarised): 37 to 46 s each on 4 vCPUs (Intel Xeon).", "PBEsol+U single point, 2 runs (25 atoms, spin-polarised): 35 s (200 k-points) and 52 s (135 k-points) on 16 vCPUs.", "PBEsol+U search for the lowest filling of the orbitals (25 atoms, 9 k-points, spin-polarised, light settings): 47 s on 4 vCPUs (Intel Xeon).", "PBEsol+U relaxation (25 atoms, 64 k-points, spin-polarised, 7 steps): 1.7 min on 16 vCPUs (Intel Xeon).", "PBEsol+U single point with band energies, 2 runs (25 atoms, 135 k-points, spin-polarised): 33 s (bands at 28 k-points) and 2.6 min (bands at 115 k-points) on 16 vCPUs.", "PBEsol+U DFPT permittivity and Born charges with their ground state (25 atoms, 135 k-points, further k-points of its own for the field's response, spin-polarised): 11 min on 16 vCPUs (Intel Xeon).", "phono3py and FourPhonon, phonon Boltzmann transport with three-phonon scattering and randomly sampled four-phonon processes, after a fit of force constants to given forces (25 atoms, 300 three-phonon q-points): 9.5 min on 16 vCPUs (Intel Xeon).", "Together these used 114 vCPU-hours."]}}